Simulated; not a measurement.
{"material": "amorphous SiO₂/largely crystalline HfO₂ with an oxide layer of 75% Nb and 25% Ca", "family": "dipole layers between amorphous silica and largely crystalline hafnia", "design": {"dopant": "Ca", "codopant": "Nb", "share": 75}, "added_cations_1e14_per_cm2": {"Ca": 1.81, "Nb": 5.44}, "method": "Learned potentials made this structure. NEP89 quenched the two films, and PET-MAD relaxed them, and then, with every mass set to 25 u, melted the middle of the stack at 5000 K, held it at 3200 K for 4.5 ps, cooled it to 1400 K in 9 ps and then to 100 K, and relaxed it. r²SCAN at 500 eV (PAW, Γ point, dipole correction) then relaxed it for up to 12 steps, towards 0.12 eV/Å. Atoms tagged 0 stayed where the potentials put them, and those tagged 2 moved as one body. The undoped stacks' and crystalline oxides' values were calculated beforehand in the DFT code, with the same PAW files. A threshold shift is the vacuum step of a blank, which is the same stack with a layer of HfO₂, less this stack's.", "check_against_measurements": "This method missed its check: for six elements, differences between mean shifts were 0.32 V off, where 0.25 was allowed and predicting no change gives 0.44. That supports a large change's direction, and not its size. The other quantities are unchecked. No measured shift was compared for Ca. No measured shift was compared for Nb.", "limits": "There is no silicon channel, gate metal or fixed charge, and the layer was put at the interface by hand. The potentials have no explicit long-range electrostatics. PET-MAD's energies favour large dipoles more than r²SCAN's do, so it probably exaggerates differences between layers. The slab's free faces can set its gap. The melt's height is fixed by an assumed volume for each oxide, which the added thickness mostly repeats.", "note": "This is one small glass. Its step scatters from glass to glass by 0.6 to 1.2 V, depending on the layer, so only the mean of many is a prediction. A state's shares are as the DFT code divides it among the atoms, and another division would give other shares.", "zero_of_the_shifts": "The blank only adds HfO₂ to HfO₂, which should shift nothing, yet its vacuum step lies 0.26 ± 0.05 V from that of the stack with no layer, for an unknown cause. So the zero of these shifts is unsure by about that much, and those from the blank were mostly more negative than the measured ones.", "threshold_shift_of_all_cells_V": {"mean": -0.289, "standard_error": 0.073, "cells": 126, "mean_from_the_stack_with_no_layer": -0.029}, "left_out_of_the_mean_because": "the gap was under 0.2 eV", "r2SCAN": {"vacuum_step_hafnia_less_silica_eV": -3.356, "slab_gap_eV": 0.048, "highest_filled_state_shares": {"O": 0.94, "Si": 0.06, "Hf": 0.0, "Nb": 0.0, "Ca": 0.0}, "lowest_empty_state_shares": {"O": 0.31, "Si": 0.01, "Hf": 0.03, "Nb": 0.65, "Ca": 0.0}, "threshold_shift_V": 1.863, "largest_force_left_eV_per_angstrom": 0.638, "dopants": {"Ca": {"effective_coordination_number": 3.83, "oxygen_bond_angstrom": 2.308, "share_of_its_oxygens_on_Si": 0.5, "share_of_its_oxygens_on_Hf": 0.38}, "Nb": {"effective_coordination_number": 4.62, "oxygen_bond_angstrom": 1.912, "share_of_its_oxygens_on_Si": 0.28, "share_of_its_oxygens_on_Hf": 0.6}}, "Si_O_Si_bridges": 42, "oxygens_on_one_Si": 12, "O_O_bonds": 0}, "structure_from_the_learned_potentials": {"cell_angstrom": [10.5, 10.5, 30.0], "elements": "O Si Si O O Si Si O O Si O O Si O O O O O Si O O O O O O O O O Si O O Si O O O Si Si O O O Si O O O Si O O Si O O Si Si Si O Si O O O O Si O O Si Si Si O Si Si O O O O Hf Hf O Hf Hf O O O Hf Hf O O O O O O O O O O Hf O O O Hf Hf Hf O O O O O O Hf O Hf O O O O O O O O O Hf Hf Hf O O O Hf O O O Hf O O Hf Hf Hf O O Hf O O Hf O O Hf O Hf Nb O O O O O O O Nb O Nb O O O O O O Ca O Ca Nb O O Nb Nb", "tags": "1000101111101001001100001010101011101111000010000101110001101010001001101211121122121222121222211212211122211212112222212111111212112122221111221111111111111111111111111", "positions_angstrom": [[0.022, 0.269, 10.026], [2.773, 7.508, 6.286], [5.548, 6.995, 7.09], [3.584, 1.217, 8.031], [2.453, 1.433, 10.306], [3.217, 6.475, 8.796], [10.366, 4.571, 10.667], [0.402, 3.044, 10.423], [1.505, 8.12, 12.359], [0.838, 1.877, 13.804], [7.648, 2.628, 9.326], [2.497, 7.604, 7.885], [0.916, 1.494, 10.711], [8.548, 8.969, 6.128], [0.393, 4.509, 6.865], [6.129, 0.355, 12.266], [6.854, 7.806, 7.602], [10.115, 5.268, 9.228], [3.863, 0.97, 9.606], [6.223, 3.615, 18.724], [9.142, 8.653, 8.698], [6.147, 5.694, 6.328], [2.276, 0.732, 5.899], [8.913, 0.657, 7.665], [0.749, 5.749, 11.387], [10.33, 0.14, 5.521], [8.203, 1.972, 11.767], [8.212, 4.478, 7.572], [7.595, 0.515, 11.521], [4.796, 1.503, 5.749], [9.03, 4.453, 11.607], [2.027, 4.667, 6.818], [2.896, 6.766, 10.361], [7.301, 3.609, 13.447], [4.304, 10.003, 9.953], [0.05, 9.358, 9.119], [6.086, 3.192, 9.576], [0.782, 1.257, 12.303], [5.431, 5.463, 13.594], [7.064, 10.433, 14.764], [6.69, 4.342, 7.029], [7.545, 0.778, 5.405], [4.416, 7.71, 6.134], [2.776, 3.269, 6.409], [6.451, 4.544, 14.444], [5.593, 3.934, 8.171], [2.401, 5.958, 5.85], [9.656, 5.201, 7.68], [9.346, 6.672, 7.069], [8.463, 5.051, 17.675], [8.824, 0.057, 6.133], [1.452, 7.178, 11.012], [6.754, 9.789, 13.322], [0.712, 8.167, 9.984], [1.202, 10.078, 6.226], [2.55, 5.073, 8.306], [4.798, 6.534, 8.45], [8.265, 9.845, 12.536], [4.984, 2.133, 10.032], [6.364, 1.635, 6.162], [6.484, 4.028, 10.94], [6.475, 1.238, 7.744], [7.735, 3.527, 11.868], [3.366, 1.736, 6.516], [7.773, 1.135, 8.727], [0.888, 9.844, 7.816], [2.163, 8.094, 13.825], [8.456, 7.984, 7.394], [6.737, 3.186, 5.917], [7.681, 5.525, 15.0], [7.637, 0.115, 9.971], [1.851, 8.677, 5.633], [4.615, 3.511, 20.266], [4.588, 2.159, 24.169], [8.797, 4.417, 20.157], [7.658, 2.763, 20.62], [1.246, 9.083, 20.363], [2.837, 1.011, 24.594], [7.939, 9.618, 18.642], [8.111, 8.414, 15.837], [2.835, 10.077, 23.066], [6.34, 10.075, 23.064], [4.567, 8.812, 19.412], [4.588, 3.412, 22.588], [1.138, 3.991, 19.769], [6.34, 8.702, 24.534], [9.838, 8.701, 24.546], [8.099, 8.664, 22.583], [6.362, 9.934, 20.999], [2.836, 6.263, 24.595], [9.387, 0.058, 16.72], [4.588, 0.688, 22.779], [9.835, 4.822, 23.07], [8.087, 5.94, 22.775], [6.339, 1.01, 24.593], [1.821, 0.691, 14.527], [7.901, 8.614, 20.442], [4.587, 7.41, 24.166], [4.626, 7.789, 17.621], [1.08, 8.664, 22.583], [8.09, 3.414, 22.586], [8.849, 1.694, 19.561], [6.327, 4.562, 20.986], [1.035, 0.584, 19.524], [1.087, 0.691, 22.777], [2.834, 4.823, 23.073], [4.586, 5.937, 22.78], [1.933, 2.278, 18.904], [5.89, 1.925, 20.772], [6.339, 3.452, 24.541], [6.392, 7.188, 20.738], [8.09, 0.691, 22.774], [3.519, 8.98, 14.097], [4.529, 1.4, 15.812], [1.086, 3.413, 22.59], [2.833, 8.703, 24.534], [6.337, 6.262, 24.593], [8.09, 2.158, 24.168], [6.337, 4.824, 23.07], [7.117, 5.739, 19.378], [4.589, 8.662, 22.583], [3.292, 1.958, 20.387], [2.844, 6.647, 17.343], [4.675, 0.293, 20.207], [6.706, 6.926, 17.726], [3.349, 5.047, 20.933], [2.336, 7.348, 20.195], [8.089, 7.41, 24.166], [9.761, 9.594, 20.788], [9.833, 3.45, 24.544], [9.719, 0.152, 18.647], [1.176, 7.686, 16.929], [1.084, 7.411, 24.167], [2.93, 9.928, 21.007], [9.834, 6.258, 24.595], [9.838, 10.072, 23.068], [9.837, 1.007, 24.595], [1.085, 5.938, 22.779], [4.385, 7.305, 20.813], [8.664, 6.979, 19.663], [1.047, 8.401, 14.973], [2.523, 5.528, 19.082], [2.837, 3.452, 24.546], [1.087, 2.157, 24.172], [5.61, 2.452, 17.172], [6.102, 8.332, 13.316], [5.838, 3.819, 15.752], [3.438, 3.745, 18.475], [7.164, 1.568, 16.938], [1.182, 3.381, 14.138], [0.504, 8.813, 18.431], [0.64, 6.019, 18.338], [10.066, 4.506, 18.68], [2.986, 9.094, 16.854], [8.172, 6.637, 16.413], [5.741, 9.426, 17.028], [2.205, 1.285, 17.161], [2.888, 6.621, 13.93], [9.866, 1.607, 14.443], [4.647, 6.199, 19.087], [5.123, 7.116, 15.739], [9.771, 9.942, 14.419], [10.021, 6.631, 16.21], [9.827, 3.644, 15.274], [7.394, 10.085, 16.647], [4.847, 1.224, 18.425], [0.096, 3.113, 17.595], [4.719, 7.188, 14.026], [3.045, 0.286, 15.885]]}, "structure_after_r2SCAN": {"cell_angstrom": [10.5, 10.5, 30.0], "elements": "O Si Si O O Si Si O O Si O O Si O O O O O Si O O O O O O O O O Si O O Si O O O Si Si O O O Si O O O Si O O Si O O Si Si Si O Si O O O O Si O O Si Si Si O Si Si O O O O Hf Hf O Hf Hf O O O Hf Hf O O O O O O O O O O Hf O O O Hf Hf Hf O O O O O O Hf O Hf O O O O O O O O O Hf Hf Hf O O O Hf O O O Hf O O Hf Hf Hf O O Hf O O Hf O O Hf O Hf Nb O O O O O O O Nb O Nb O O O O O O Ca O Ca Nb O O Nb Nb", "tags": "1000101111101001001100001010101011101111000010000101110001101010001001101211121122121222121222211212211122211212112222212111111212112122221111221111111111111111111111111", "positions_angstrom": [[0.036, 0.242, 10.065], [2.773, 7.508, 6.286], [5.548, 6.995, 7.09], [3.584, 1.217, 8.031], [2.465, 1.461, 10.293], [3.217, 6.475, 8.796], [10.341, 4.534, 10.654], [0.391, 3.02, 10.411], [1.442, 8.062, 12.382], [0.623, 1.465, 13.886], [7.666, 2.619, 9.345], [2.497, 7.604, 7.885], [0.944, 1.485, 10.717], [8.548, 8.969, 6.128], [0.393, 4.509, 6.865], [6.056, 0.303, 12.239], [6.854, 7.806, 7.602], [10.115, 5.268, 9.228], [3.864, 0.909, 9.6], [6.194, 3.3, 18.759], [9.142, 8.653, 8.698], [6.147, 5.694, 6.328], [2.276, 0.732, 5.899], [8.913, 0.657, 7.665], [0.704, 5.722, 11.396], [10.33, 0.14, 5.521], [8.213, 1.818, 11.767], [8.212, 4.478, 7.572], [7.534, 0.393, 11.49], [4.796, 1.503, 5.749], [9.005, 4.355, 11.588], [2.027, 4.667, 6.818], [2.873, 6.737, 10.371], [7.302, 3.366, 13.448], [4.242, 9.954, 9.989], [0.05, 9.358, 9.119], [6.074, 3.158, 9.569], [0.872, 1.321, 12.328], [5.367, 5.173, 13.551], [6.851, 10.156, 14.724], [6.69, 4.342, 7.029], [7.545, 0.778, 5.405], [4.416, 7.71, 6.134], [2.776, 3.269, 6.409], [6.437, 4.312, 14.407], [5.593, 3.934, 8.171], [2.401, 5.958, 5.85], [9.656, 5.201, 7.68], [9.346, 6.672, 7.069], [8.447, 4.654, 17.553], [8.824, 0.057, 6.133], [1.419, 7.143, 10.994], [6.584, 9.635, 13.219], [0.691, 8.148, 9.987], [1.202, 10.078, 6.226], [2.55, 5.073, 8.306], [4.798, 6.534, 8.45], [8.086, 9.603, 12.445], [5.009, 2.071, 10.016], [6.364, 1.635, 6.162], [6.47, 3.931, 10.983], [6.475, 1.238, 7.744], [7.746, 3.379, 11.846], [3.366, 1.736, 6.516], [7.773, 1.135, 8.727], [0.888, 9.844, 7.816], [2.143, 7.934, 13.816], [8.456, 7.984, 7.394], [6.737, 3.186, 5.917], [7.581, 5.396, 14.916], [7.6, 0.069, 9.931], [1.851, 8.677, 5.633], [4.527, 3.121, 20.296], [4.523, 1.718, 24.198], [8.708, 4.02, 20.09], [7.574, 2.378, 20.626], [1.166, 8.706, 20.373], [2.772, 0.57, 24.622], [7.864, 9.203, 18.618], [7.869, 8.097, 15.775], [2.77, 9.636, 23.095], [6.275, 9.634, 23.093], [4.538, 8.506, 19.299], [4.522, 2.971, 22.616], [1.048, 3.602, 19.73], [6.274, 8.261, 24.563], [9.773, 8.26, 24.574], [8.033, 8.223, 22.611], [6.262, 9.497, 21.025], [2.77, 5.822, 24.623], [9.243, -0.245, 16.702], [4.522, 0.246, 22.807], [9.77, 4.38, 23.099], [8.022, 5.499, 22.803], [6.273, 0.569, 24.621], [1.816, 0.444, 14.573], [7.835, 8.214, 20.426], [4.522, 6.969, 24.195], [4.557, 7.39, 17.541], [1.014, 8.223, 22.611], [8.025, 2.973, 22.614], [8.696, 1.179, 19.673], [6.245, 4.166, 21.029], [0.942, 0.179, 19.599], [1.021, 0.25, 22.806], [2.769, 4.382, 23.101], [4.521, 5.496, 22.808], [1.834, 1.849, 18.899], [5.824, 1.537, 20.829], [6.274, 3.011, 24.569], [6.313, 6.815, 20.75], [8.024, 0.25, 22.803], [3.447, 8.831, 14.226], [4.458, 1.132, 15.849], [1.021, 2.972, 22.619], [2.768, 8.262, 24.563], [6.272, 5.821, 24.622], [8.024, 1.716, 24.197], [6.272, 4.383, 23.098], [6.969, 5.36, 19.4], [4.523, 8.221, 22.611], [3.237, 1.51, 20.361], [2.824, 6.236, 17.35], [4.643, -0.047, 20.176], [6.571, 6.538, 17.728], [3.182, 4.5, 20.971], [2.266, 6.942, 20.188], [8.024, 6.969, 24.194], [9.694, 9.14, 20.831], [9.768, 3.009, 24.573], [9.626, -0.249, 18.624], [1.184, 7.337, 16.954], [1.019, 6.97, 24.196], [2.942, 9.417, 21.017], [9.769, 5.817, 24.624], [9.772, 9.631, 23.097], [9.772, 0.566, 24.624], [1.02, 5.497, 22.808], [4.307, 7.181, 20.737], [8.558, 6.575, 19.599], [1.026, 8.036, 14.989], [2.456, 5.112, 19.102], [2.772, 3.011, 24.574], [1.021, 1.716, 24.201], [5.532, 2.179, 17.14], [5.925, 8.17, 13.17], [5.877, 3.561, 15.735], [3.393, 3.339, 18.486], [7.131, 1.314, 16.837], [0.582, 2.84, 14.648], [0.446, 8.449, 18.455], [0.605, 5.523, 18.18], [9.97, 4.056, 18.622], [2.906, 8.705, 16.887], [8.073, 6.311, 16.444], [5.602, 9.121, 17.0], [2.221, 0.814, 17.228], [2.873, 6.469, 13.752], [9.734, 0.75, 14.249], [4.557, 5.841, 19.174], [5.052, 6.849, 15.641], [9.552, 9.144, 14.306], [9.864, 6.625, 16.318], [9.161, 2.376, 15.593], [7.245, 9.75, 16.579], [4.963, 0.91, 18.44], [-0.106, 2.449, 17.775], [4.703, 6.91, 13.898], [3.032, -0.095, 15.828]]}, "run_times": ["melt and quench of 2 cells with the learned potential PET-MAD, 64 runs (169 atoms): 3,051 to 6,367 s each on 4 vCPUs (AMD EPYC).", "r²SCAN relaxation, 128 runs (169 atoms): 98 to 828 s each on 16 vCPUs (AMD EPYC, Intel Xeon).", "HSE06 single point, 3 runs (169 atoms): 492 to 898 s each on 16 vCPUs (AMD EPYC, Intel Xeon)."]}